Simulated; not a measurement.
{"material": "amorphous Si₆₇Al₃₃ oxynitride with 65% N", "nominal_atomic_percent": {"Al": 13.84, "N": 37.75, "O": 20.32, "Si": 28.09}, "how_its_cells_were_made": "The learned potential PET-MAD-S 1.6 cooled 6 melts of about 100 atoms (starting temperature 3700 to 4300 K) at 81 to 95 K/ps, with its pressure corrected to DFT's, to 45% of their starting temperature, and then to 300 K in a few ps. VASP, in r²SCAN+rVV10 without spin, then relaxed each glass's atoms and volume at 0 K. Springs kept the hot anions from pairing. So fast a quench leaves more disorder than a real glass has, and the composition may really crystallise or unmix.", "cell": "Number 5 of 6. One cell's values scatter about the glass's.", "atoms_in_the_cell": {"Al": 14, "N": 38, "O": 22, "Si": 29}, "structure": {"method": "A learned potential's quench, last relaxed in r²SCAN+rVV10 by our DFT code.", "cubic_cell_side_angstrom": 10.428, "positions_angstrom": {"Al": [[6.84, 7.72, 9.68], [9.32, 4.31, 9.72], [0.26, 4.57, 7.01], [2.37, 9.04, 1.91], [3.5, 1.42, 1.35], [5.22, 6.94, 7.14], [1.56, 3.43, 4.75], [9.58, 2.64, 4.56], [7.92, 8.24, 6.05], [2.74, 10.01, 4.92], [5.29, 10.1, 0.54], [4.65, 7.49, 1.72], [4.61, 7.85, 4.52], [6.53, 5.88, 4.19]], "N": [[8.65, 8.05, 1.83], [2.04, 0.46, 1.79], [8.14, 6.24, 5.33], [6.15, 8.5, 0.92], [7.13, 7.26, 7.59], [9.14, 5.44, 2.71], [4.61, 5.74, 1.14], [10.21, 4.36, 5.16], [5.84, 9.43, 8.79], [6.92, 0.93, 0.05], [3.94, 7.03, 8.45], [7.99, 2.95, 3.77], [3.64, 8.65, 0.59], [5.5, 1.59, 4.65], [7.03, 9.91, 6.25], [4.92, 0.59, 2.07], [8.67, 3.34, 0.92], [0.68, 2.18, 3.75], [2.89, 4.72, 9.54], [3.46, 3.13, 0.81], [6.08, 7.46, 3.35], [2.65, 2.08, 8.65], [0.82, 8.18, 1.42], [4.87, 6.2, 5.47], [8.55, 0.51, 8.21], [1.72, 8.92, 6.04], [9.73, 0.02, 2.65], [3.24, 7.59, 3.21], [9.99, 5.95, 0.09], [1.92, 5.66, 1.69], [0.67, 6.83, 4.21], [9.35, 8.86, 5.01], [7.14, 9.95, 3.38], [7.33, 6.07, 0.24], [4.54, 0.72, 7.18], [7.17, 2.42, 6.54], [2.79, 4.76, 4.23], [2.63, 9.6, 8.6]], "O": [[6.76, 4.86, 2.53], [7.72, 3.22, 9.06], [0.11, 3.33, 8.62], [5.1, 3.13, 8.65], [0.73, 0.72, 7.54], [9.15, 5.2, 7.79], [1.37, 9.63, 3.8], [1.84, 7.11, 9.64], [5.83, 4.18, 4.64], [4.07, 3.37, 6.15], [0.01, 8.8, 8.11], [4.39, 9.69, 4.31], [6.08, 3.51, 0.57], [1.31, 3.09, 6.53], [4.18, 0.8, 10.09], [4.87, 8.5, 6.35], [10.08, 10.14, 0.06], [2.84, 1.3, 5.19], [1.56, 5.7, 7.34], [6.54, 4.83, 7.32], [8.94, 1.0, 5.24], [8.19, 8.92, 9.55]], "Si": [[5.54, 0.28, 3.54], [7.05, 8.5, 2.36], [3.63, 3.2, 9.51], [8.73, 10.14, 4.02], [3.2, 8.23, 9.48], [2.18, 6.22, 3.35], [7.33, 2.55, 0.17], [9.67, 5.78, 4.32], [1.32, 9.57, 7.51], [2.57, 6.0, 8.53], [7.84, 5.82, 7.04], [7.96, 0.85, 6.63], [8.77, 6.4, 1.22], [1.17, 2.25, 7.93], [0.97, 6.68, 0.65], [3.2, 4.81, 0.86], [8.24, 3.99, 2.44], [7.22, 10.35, 9.23], [4.23, 4.67, 5.14], [5.57, 9.76, 7.12], [0.85, 0.77, 2.88], [6.14, 5.09, 0.99], [9.53, 9.76, 9.03], [0.58, 8.45, 4.81], [3.54, 0.62, 8.62], [6.68, 2.78, 4.83], [6.53, 3.32, 7.91], [9.89, 9.2, 1.45], [4.25, 1.76, 5.83]]}}, "density": {"method": "The volume that VASP's r²SCAN+rVV10 gave after the learned potential's quench.", "known_error": "It was 4% from the measured density (root mean square) in 45 oxide glasses and dense films.", "g_per_cm3": 3.04}, "thermal_conductivity": {"method": "Calculated by the harmonic theory of Allen and Feldman, in r²SCAN+rVV10 without spin, by our plane-wave PAW DFT code. That relaxed the cell's atoms again at its volume, to 0.003 eV/Å, and found its force constants by perturbation theory, at 500 eV and Γ. They were interpolated to 4×4×4 wavevectors, with the long-ranged forces of the Born charges. A mode's diffusivity sums its couplings to the others by the heat flux, and we gave that sum's delta function a Gaussian's standard deviation of 1.6 meV, which is four spacings of the lower half of the modes. The modes have Bose–Einstein statistics, and the structure is frozen at every temperature. Anharmonicity, the long free paths of sound waves, any electrons' heat and a film's interfaces are left out.", "known_error": "It usually reads low, and it failed its check on films. For about 55 bulk oxide glasses at room temperature, it gave a median 0.8 of the measured value, and 0.65 to 1.1 for eight in ten. About a quarter of those were measured as diffusivities, which we multiplied by our own heat capacities. For 19 oxide and nitride films the median was 0.8 too, but that range was 0.5 to 1.6, and it predicted the changes between one laboratory's films no better than assuming none. In–Zn and In–Ga–Zn oxides read 0.45 to 0.75, and no oxide of Hf or Zr could be checked. Other temperatures are nearly unchecked, and the cold values can be much lower still, as Si₃N₄'s was at 100 K.", "cautions": ["Some of these results are doubtful; see the notes after them."], "at_300_k_w_per_m_k": 1.36, "along_x_y_and_z_at_300_k_w_per_m_k": [1.36, 1.49, 1.22], "by_temperature_w_per_m_k": {"100 K": 0.491, "150 K": 0.801, "200 K": 1.04, "250 K": 1.22, "300 K": 1.36, "400 K": 1.54, "500 K": 1.64, "600 K": 1.71}, "notes_on_the_results": {"cautions": ["In this cell, halving or doubling the Gaussian changes the value at 100 K by 15%."]}}, "dielectric_response": {"method": "Perturbation theory in r²SCAN+rVV10 by our DFT code, on a shifted 2×2×2 mesh, with the ions' part from the harmonic modes at Γ. One soft mode can dominate that part in a cell.", "known_error": "These weren't themselves checked against measurements. In 356 oxide cells both constants were a median 2% above those of a method in VASP, whose static constant erred by about 25% against measured oxides. That one was 1.6 to 1.8 times too high for five of nine films with much La or Zr, and only 0.4 to 0.6 of the four highest measured constants, those of Nb₂O₅, SrTa₂O₆, LaLuO₃ and a bismuth borate.", "electronic_dielectric_constant": 3.61, "static_dielectric_constant": 8.55, "mean_born_charges_e": {"Al": 2.86, "N": -2.35, "O": -2.01, "Si": 3.22}}, "run_times": ["r²SCAN+rVV10 relaxation, perturbation theory with a field and Allen–Feldman sums in our DFT code (103 atoms): 360 s on 16 vCPUs (AMD EPYC)."]}